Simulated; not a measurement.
{"series": "a proton's hop in amorphous HfO₂, towards the channel's middle, in a stack of amorphous HfO₂ on amorphous InGaZn₄O₇, by its depth at interface 1, amorphous InGaZn₄O₇ under amorphous HfO₂", "what_changes": "its depth, and with it the local bonds and strain, which differ from site to site", "about": "These values are gathered from the members' own records, and the series may have further members that aren't given here. A pair of members is compared in the methods that have both. The methods disagree on it if two put it in opposite orders, each by more than any stated margin, and it's otherwise too close to tell if one is within that margin. Signs are counted likewise. A percentage is null where the mean size is within the margin. Agreement between methods doesn't show that they're right.", "quantities": [{"quantity": "the barrier from the start, in eV", "methods_and_checks": ["Plane-wave PAW DFT, with waves that fade out about a cutoff of 510 eV and end at 561, the one k-point (¼, ¼, ¼) and 0.01 eV of Gaussian smearing. A learned potential proposed each route, and r²SCAN and HSE06 each relaxed its ends and its elastic band, unless a member's note says otherwise. The other hybrids are single points on HSE06's path, and the other functionals on r²SCAN's. Each member has its own lowest route, so the partner atoms can differ, as well as what the series changes. A route has a start and an end. Each is this route's own local minimum, with the reactants or the products side by side, and their lowest form can lie well under it. Against 10 measured activation energies of H₂'s reaction with dangling bonds and of the H's loss, with zero-point terms, HSE06 was 0.35 eV off on average (16% of their size). That missed our marks, but beat predicting no change between like cases. The others' mean misses were: HISS 0.36 eV (17%), r²SCAN 0.39 eV (18%). At the Si and Ge of a channel, its barriers counted from H₂ in the gas were on average 0.33 eV too low (21%), and its energies to free an H atom 0.48 eV too high (18%). Some of the measured barriers count from H₂ dissolved in the oxide, which could move that first error by 0.1 eV (6%) either way. Those are all in Si, SiGe, SiC or SiO₂, and no other material's, passivant's or step's energy was checked."], "members": [{"member": "at a depth of 0.2 Å (O236, which was bonded to two Hf and one Zn)", "HSE06": 0.45, "HISS": 0.53, "r²SCAN": 0.39}, {"member": "at a depth of 1.0 Å (O191, which was bonded to two Hf and one Zn)", "HSE06": 0.26, "HISS": 0.32, "r²SCAN": 0.24}, {"member": "at a depth of 1.8 Å (O238, which was bonded to three Hf)", "HSE06": 0.34, "HISS": 0.34, "r²SCAN": 0.36}, {"member": "at a depth of 3.7 Å (O139, which was bonded to three Hf)", "note": "In HSE06 an atom over 5 Å away moves by over 0.4 Å between the ends, so the energies may include a change in the stack itself. The two paths differ in whether Hf164–O233, Ga3–O67, O82–Hf152 and O131–Hf175 change, so some of the functionals' spread may come from that.", "HSE06": 0.66, "HISS": 0.73, "r²SCAN": 0.66}, {"member": "at a depth of 5.4 Å (O96, which was bonded to three Hf)", "note": "In HSE06 and r²SCAN the start lies under 0.03 eV below the top, and so is hardly a minimum.", "HSE06": 0.02, "HISS": 0.05, "r²SCAN": 0.02}], "agreement": {"margin": 0.05, "all methods": {"on_each_member's_sign": {"agree": 4, "disagree": 0, "too_close_to_tell": 1}, "on_each_pair's_order": {"agree": 8, "disagree": 0, "too_close_to_tell": 2}}, "HISS against HSE06": {"on_each_member's_sign": {"agree": 4, "disagree": 0, "too_close_to_tell": 1}, "on_each_pair's_order": {"agree": 9, "disagree": 0, "too_close_to_tell": 1}, "mean_difference": 0.048, "mean_absolute_difference_as_percent_of_the_mean_size": 13.9, "mean_absolute_difference_in_changes_between_members_as_percent_of_their_mean_size": 13.6}, "r²SCAN against HSE06": {"on_each_member's_sign": {"agree": 4, "disagree": 0, "too_close_to_tell": 1}, "on_each_pair's_order": {"agree": 9, "disagree": 0, "too_close_to_tell": 1}, "mean_difference": -0.012, "mean_absolute_difference_as_percent_of_the_mean_size": 5.8, "mean_absolute_difference_in_changes_between_members_as_percent_of_their_mean_size": 12.2}}}, {"quantity": "the reverse barrier, in eV", "methods_and_checks": ["Plane-wave PAW DFT, with waves that fade out about a cutoff of 510 eV and end at 561, the one k-point (¼, ¼, ¼) and 0.01 eV of Gaussian smearing. A learned potential proposed each route, and r²SCAN and HSE06 each relaxed its ends and its elastic band, unless a member's note says otherwise. The other hybrids are single points on HSE06's path, and the other functionals on r²SCAN's. Each member has its own lowest route, so the partner atoms can differ, as well as what the series changes. A route has a start and an end. Each is this route's own local minimum, with the reactants or the products side by side, and their lowest form can lie well under it. Against 10 measured activation energies of H₂'s reaction with dangling bonds and of the H's loss, with zero-point terms, HSE06 was 0.35 eV off on average (16% of their size). That missed our marks, but beat predicting no change between like cases. The others' mean misses were: HISS 0.36 eV (17%), r²SCAN 0.39 eV (18%). At the Si and Ge of a channel, its barriers counted from H₂ in the gas were on average 0.33 eV too low (21%), and its energies to free an H atom 0.48 eV too high (18%). Some of the measured barriers count from H₂ dissolved in the oxide, which could move that first error by 0.1 eV (6%) either way. Those are all in Si, SiGe, SiC or SiO₂, and no other material's, passivant's or step's energy was checked."], "members": [{"member": "at a depth of 0.2 Å (O236, which was bonded to two Hf and one Zn)", "HSE06": 0.37, "HISS": 0.43, "r²SCAN": 0.34}, {"member": "at a depth of 1.0 Å (O191, which was bonded to two Hf and one Zn)", "HSE06": 0.34, "HISS": 0.4, "r²SCAN": 0.33}, {"member": "at a depth of 1.8 Å (O238, which was bonded to three Hf)", "HSE06": 0.37, "HISS": 0.41, "r²SCAN": 0.34}, {"member": "at a depth of 3.7 Å (O139, which was bonded to three Hf)", "note": "In HSE06 an atom over 5 Å away moves by over 0.4 Å between the ends, so the energies may include a change in the stack itself. The two paths differ in whether Hf164–O233, Ga3–O67, O82–Hf152 and O131–Hf175 change, so some of the functionals' spread may come from that.", "HSE06": 0.23, "HISS": 0.29, "r²SCAN": 0.22}, {"member": "at a depth of 5.4 Å (O96, which was bonded to three Hf)", "note": "In HSE06 and r²SCAN the start lies under 0.03 eV below the top, and so is hardly a minimum.", "HSE06": 0.74, "HISS": 0.83, "r²SCAN": 0.72}], "agreement": {"margin": 0.05, "all methods": {"on_each_member's_sign": {"agree": 5, "disagree": 0}, "on_each_pair's_order": {"agree": 7, "disagree": 0, "too_close_to_tell": 3}}, "HISS against HSE06": {"on_each_member's_sign": {"agree": 5, "disagree": 0}, "on_each_pair's_order": {"agree": 7, "disagree": 0, "too_close_to_tell": 3}, "mean_difference": 0.062, "mean_absolute_difference_as_percent_of_the_mean_size": 15.1, "mean_absolute_difference_in_changes_between_members_as_percent_of_their_mean_size": 9.5}, "r²SCAN against HSE06": {"on_each_member's_sign": {"agree": 5, "disagree": 0}, "on_each_pair's_order": {"agree": 7, "disagree": 0, "too_close_to_tell": 3}, "mean_difference": -0.02, "mean_absolute_difference_as_percent_of_the_mean_size": 4.9, "mean_absolute_difference_in_changes_between_members_as_percent_of_their_mean_size": 5.7}}}, {"quantity": "the reaction energy, in eV", "methods_and_checks": ["Plane-wave PAW DFT, with waves that fade out about a cutoff of 510 eV and end at 561, the one k-point (¼, ¼, ¼) and 0.01 eV of Gaussian smearing. A learned potential proposed each route, and r²SCAN and HSE06 each relaxed its ends and its elastic band, unless a member's note says otherwise. The other hybrids are single points on HSE06's path, and the other functionals on r²SCAN's. Each member has its own lowest route, so the partner atoms can differ, as well as what the series changes. A route has a start and an end. Each is this route's own local minimum, with the reactants or the products side by side, and their lowest form can lie well under it. Against 10 measured activation energies of H₂'s reaction with dangling bonds and of the H's loss, with zero-point terms, HSE06 was 0.35 eV off on average (16% of their size). That missed our marks, but beat predicting no change between like cases. The others' mean misses were: HISS 0.36 eV (17%), r²SCAN 0.39 eV (18%). At the Si and Ge of a channel, its barriers counted from H₂ in the gas were on average 0.33 eV too low (21%), and its energies to free an H atom 0.48 eV too high (18%). Some of the measured barriers count from H₂ dissolved in the oxide, which could move that first error by 0.1 eV (6%) either way. Those are all in Si, SiGe, SiC or SiO₂, and no other material's, passivant's or step's energy was checked."], "members": [{"member": "at a depth of 0.2 Å (O236, which was bonded to two Hf and one Zn)", "HSE06": 0.08, "HISS": 0.09, "r²SCAN": 0.05}, {"member": "at a depth of 1.0 Å (O191, which was bonded to two Hf and one Zn)", "HSE06": -0.08, "HISS": -0.07, "r²SCAN": -0.09}, {"member": "at a depth of 1.8 Å (O238, which was bonded to three Hf)", "HSE06": -0.03, "HISS": -0.07, "r²SCAN": 0.03}, {"member": "at a depth of 3.7 Å (O139, which was bonded to three Hf)", "note": "In HSE06 an atom over 5 Å away moves by over 0.4 Å between the ends, so the energies may include a change in the stack itself. The two paths differ in whether Hf164–O233, Ga3–O67, O82–Hf152 and O131–Hf175 change, so some of the functionals' spread may come from that.", "HSE06": 0.43, "HISS": 0.43, "r²SCAN": 0.44}, {"member": "at a depth of 5.4 Å (O96, which was bonded to three Hf)", "note": "In HSE06 and r²SCAN the start lies under 0.03 eV below the top, and so is hardly a minimum.", "HSE06": -0.72, "HISS": -0.78, "r²SCAN": -0.7}], "agreement": {"margin": 0.05, "all methods": {"on_each_member's_sign": {"agree": 3, "disagree": 0, "too_close_to_tell": 2}, "on_each_pair's_order": {"agree": 8, "disagree": 0, "too_close_to_tell": 2}}, "HISS against HSE06": {"on_each_member's_sign": {"agree": 4, "disagree": 0, "too_close_to_tell": 1}, "on_each_pair's_order": {"agree": 9, "disagree": 0, "too_close_to_tell": 1}, "mean_difference": -0.016, "mean_absolute_difference_as_percent_of_the_mean_size": 9.0, "mean_absolute_difference_in_changes_between_members_as_percent_of_their_mean_size": 7.7}, "r²SCAN against HSE06": {"on_each_member's_sign": {"agree": 3, "disagree": 0, "too_close_to_tell": 2}, "on_each_pair's_order": {"agree": 8, "disagree": 0, "too_close_to_tell": 2}, "mean_difference": 0.01, "mean_absolute_difference_as_percent_of_the_mean_size": 9.7, "mean_absolute_difference_in_changes_between_members_as_percent_of_their_mean_size": 8.5}}}]}